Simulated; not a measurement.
{"formula": "Sc2Mg2AuCd3", "space_group": "P-4m2", "property": "orbital make-up of the electronic states", "method": {"name": "r²SCAN, with Löwdin's projections of the states", "program": "our DFT code", "known_error": "In our tests on 61 crystals, our DFT code and VASP agreed within 0.05 eV on a centre and 1 point on a share nine times in ten, but another choice of orbitals often changes a share by 10 to 60% of itself, and typically moves a centre by 0.1 eV, or by 0.3 for an early metal's d and 0.7 for a metal's p."}, "notes": ["Our DFT code projects the states on free atoms' orbitals, made orthogonal by Löwdin's method, and our own script averages over energy, so counts and shares are approximate.", "A shell's centre is the mean energy of the middle 80% of its filled states, over all its element's atoms, and its marks are the means around their 10% and 90% points. Its count includes its share of the bonds, so a formally empty shell has one too.", "In our tests against measurement (in arXiv:1505.05245 and arXiv:2007.11150), r²SCAN put the d states of Zn and Cd 1.6 to 3.2 eV too high.", "Energies are from the Fermi level, and states are counted down to −12 eV, or −17 for Sc 3d and Cd 4d. A shell may have gaps between its marks, so its centre is a mean and needn't be a level. Weight in a distant band can pull a mark far out, and the centre too.", "Densities of states are of both spins, and are converged to about 5%, except beside narrow peaks and in dips. Those at the Fermi level are averaged over about 0.1 eV, so beside a steep edge they take in its tail.", "The d shell of Sc is wide enough to take in part of the neighbours' states, so its weight in the filled states and at the Fermi level can be too high.", "These states are calculated without spin–orbit coupling, which would split Au 5d."], "caution": "Some of these results are doubtful; see the notes after them.", "values": {"filled_shells": {"Sc 3d": {"electrons_per_atom": 2.3, "centre_eV": -1.62, "lower_mark_eV": -5.0, "upper_mark_eV": -0.3}, "Au 5d": {"electrons_per_atom": 9.7, "centre_eV": -4.95, "lower_mark_eV": -5.4, "upper_mark_eV": -4.1}, "Cd 4d": {"electrons_per_atom": 9.9, "centre_eV": -9.27, "lower_mark_eV": -9.5, "upper_mark_eV": -9.0}}, "states_at_the_fermi_level_per_eV_per_atom": 0.34, "mean_states_per_eV_per_atom_in_ranges_from_the_fermi_level": {"−1.5 to 0 eV": 0.5, "−0.3 to 0 eV": 0.41, "0 to 0.3 eV": 0.32, "0 to 1.5 eV": 0.53}, "shares_at_the_fermi_level_percent": {"Sc 3d": 54, "Au 5d": 2, "Cd 4d": 1, "the rest": 43}, "states_at_the_fermi_level_per_eV_per_atom_of_its_element": {"Sc 3d": 0.74, "Au 5d": 0.058, "Cd 4d": 0.008}}, "structure": {"cell": {"a": 4.852, "c": 6.829}, "sites": [["Sc", "2g", 0, 0.5, 0.2385], ["Mg", "2g", 0, 0.5, 0.7564], ["Au", "1a", 0, 0, 0], ["Cd", "1b", 0.5, 0.5, 0], ["Cd", "1c", 0.5, 0.5, 0.5], ["Cd", "1d", 0, 0, 0.5]], "relaxed_in": "r²SCAN", "starting_structure": "a calculated one from the Open Quantum Materials Database"}, "ground_state": {"method": "r²SCAN", "program": "our DFT code", "energy_above_hull_meV_per_atom": 0, "magnetic_order": "none"}, "notes_on_the_results": {"notes": ["Within 1.5 eV of the Fermi level the density of states, per eV and atom and averaged over about 0.1 eV, is highest (1.75) at the upper end of that range. Within 1.5 eV of the Fermi level it is lowest (0.30) at +0.85 eV.", "The rest of the states lies in shells that aren't named, such as most elements' outer s, or in no orbital, as between the atoms. At the Fermi level it is so large that the named shells are a poor description. Most metals' empty p shells aren't projected on, so their neighbours' counts and shares take in part of that weight."]}, "run_times": {"this_property": ["Our DFT code, r²SCAN single point with density of states (8 atoms, 320 k-points, 1,960-point k-mesh for the density of states): 16 s on 16 vCPUs (AMD EPYC)."]}}